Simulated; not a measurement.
{"formula": "Pd8Cu2Ge", "space_group": "C2/m", "property": "Bader charges", "method": {"name": "r²SCAN, with Bader's analysis of the density", "program": "our DFT code", "known_error": "In our tests on over 100 crystals, our DFT code's and VASP's mean charges of an element differed by 0.01 e in the median, and by about 0.3 e at most, in perchlorates, where our DFT code's match a calculation with all the electrons."}, "notes": ["A Bader charge is not an oxidation state: in a salt it's usually smaller, and in an alloy it also counts how the atoms share the space.", "Our own script averages the atoms' charges, and gives any maximum of the density on a bond between two like atoms of a non-metal or metalloid to those atoms.", "Electrons between the atoms, as in an electride, count as an atom's unless the density has a maximum there."], "values": {"mean_charges_e": {"Pd": -0.14, "Cu": 0.27, "Ge": 0.55}, "mean_basin_volumes_Å3": {"Pd": 15.3, "Cu": 11.3, "Ge": 12.8}}, "structure": {"cell": {"a": 13.734, "b": 4.031, "c": 5.841, "beta": 103.02}, "sites": [["Pd", "4i", 0.095, 0, 0.4505], ["Pd", "4i", 0.1747, 0, 0.9191], ["Pd", "4i", 0.349, 0, 0.7941], ["Pd", "4i", 0.4594, 0, 0.256], ["Cu", "4i", 0.2774, 0, 0.3548], ["Ge", "2a", 0, 0, 0]], "relaxed_in": "r²SCAN", "starting_structure": "a calculated one from the Alexandria database"}, "ground_state": {"method": "r²SCAN", "program": "our DFT code", "energy_above_hull_meV_per_atom": 37, "magnetic_order": "none"}, "run_times": {"this_property": ["Our DFT code, r²SCAN single point with Bader charges (11 atoms, 588 k-points): 28 s on 16 vCPUs (AMD EPYC)."]}}